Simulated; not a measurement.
{"formula": "Cu5MnF12", "space_group": "C2/m", "property": "refractive index and optical absorption", "method": {"name": "r²SCAN+U by independent particles, moved to HSE06's gap, without excitons, local fields, phonons or spin–orbit coupling", "program": "dft", "known_error": "We have no test on magnets, and in our tests on 54 other crystals with direct gaps over 1.2 eV, it missed the refractive index measured below the gap by 3% on average."}, "notes": ["HSE06 can hold up moments and open a false gap in a compound that is really a metal, as many with one d electron or a mixed valence are.", "The onsets share the error of HSE06's gap. In our tests on 44 magnetic insulators of 3d metals, HSE06 missed the measured gap, mostly an edge of absorption, by 0.7 eV on average, and was usually too wide.", "The remaining notes are on the crystal's structure and ground state.", "r²SCAN+U can choose the wrong magnetic order, or give one to a crystal that really has none."], "caution": "Some of these results are doubtful; see the notes after them.", "structure": {"cell": {"a": 6.555, "b": 6.452, "c": 9.903, "beta": 95.07}, "sites": [["Cu", "2a", 0, 0, 0], ["Cu", "4i", 0.0104, 0, 0.67], ["Cu", "4i", 0.4965, 0, 0.1636], ["Mn", "2d", 0, 0.5, 0.5], ["F", "4g", 0, 0.2938, 0], ["F", "4i", 0.1926, 0, 0.4816], ["F", "4i", 0.2077, 0, 0.1516], ["F", "4i", 0.2135, 0, 0.8235], ["F", "8j", 0.0037, 0.2958, 0.6691]], "relaxed_in": "r²SCAN+U (U = 1.7 eV on Mn)", "starting_structure": "a guess, made by putting other elements into another crystal's structure, and relaxing or resizing it with learned potentials"}, "values": {"refractive_index_at_long_wavelengths": 1.77, "electronic_permittivity": 3.13, "refractive_index_at_589_nm": 1.99, "refractive_index_at_589_nm_by_polarisation": {"at 10° from c": 1.94, "along b": 1.95, "at 15° from a": 2.07}, "birefringence_at_long_wavelengths": 0.12, "birefringence_at_589_nm": 0.129, "abbe_number": null, "onset_of_direct_absorption_at_1_per_μm_eV": 2.37, "onset_above_band_gap_eV": 0.32, "onset_of_direct_absorption_at_10_per_μm_eV": 2.43, "direct_absorption_at_589_nm_per_μm": 0, "efficiency_of_an_ideal_solar_cell_0.5_μm_thick_by_direct_absorption_percent": 12.6}, "ground_state": {"method": "r²SCAN+U", "program": "dft", "energy_above_hull_meV_per_atom": 13, "magnetic_order": "antiferromagnetic"}, "notes_on_the_results": {"notes": ["Every transition is moved up by 1.75 eV, which makes the least direct gap 2.36 eV, as in HSE06. The band gap in HSE06 is 2.05 eV, and without phonons nothing is absorbed between the two.", "The transition across r²SCAN+U's least direct gap is forbidden or nearly so: its Kane energy 2|p|²/m is under 0.01 eV. No transition at that point up to 3.0 eV higher has a mean Kane energy of 1 eV. But absorption is strong just above that gap, so the transition across the least direct gap doesn't describe the edge.", "The polarisations' onsets lie close together: their spread, from where one reaches 1 per μm to where all do, is 0.05 eV.", "Up to 9 eV, the mean ε₂, smoothed, has peaks of 2.0 at 2.5 eV, 2.9 at 3.1 eV, 1.7 at 3.9 eV and 1.4 at 7.4 eV.", "The mean index rises by 0.0763 from 656 to 486 nm, for an Abbe number of 12.9, which doesn't count, since the crystal absorbs at or near those wavelengths.", "Sunlight (AM1.5G) offers 13.5 mA/cm² above the band gap of 2.05 eV, of which a film 500 nm thick on a mirror, with no reflection at its front, absorbs 7.9 by direct transitions. With only the radiative loss of a perfect absorber with that gap, a film's efficiency would be 12.6%. That is as uncertain as the absorption near the edge.", "The shift exceeds the gap that it corrects, so the strength of the absorption near the edge is uncertain. Where that absorption is strong, the index is uncertain too, even at long wavelengths. In a magnet one shift for all transitions is crude, and those within an ion's own shell, which colour many such crystals, are missing. Its magnetic order, with its orbitals, has less symmetry than the given structure, and so adds to any difference between polarisations. Domains, or warmth, would average that part out.", "The remaining notes are on the crystal's structure and ground state.", "In its magnetic order, a distortion shifts atoms by up to 0.01 Å, which is averaged out in the structure that is given.", "The crystal has moments on Cu, which has no U, and in our tests on such compounds so narrow a gap in r²SCAN+U was typically a seventh of HSE06's."]}, "run_times": {"this_property": ["HSE06 single point with band energies (36 atoms, 25 k-points, bands at 5 k-points, spin-polarised): 2.5 min on 32 vCPUs (AMD EPYC).", "r²SCAN+U single point with independent-particle optics, 2 runs (36 atoms, 100 k-points, spin-polarised): 1.9 min (1 k-point for the optics, 55 empty bands) and 1.8 h (106 empty bands) on 16 vCPUs (AMD EPYC).", "Together these used 31 vCPU-hours."]}}